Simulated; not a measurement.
{"formula": "C7H15BrN2O", "space_group": "P2_1", "property": "electric field gradients and quadrupole couplings", "method": {"name": "r²SCAN+rVV10", "program": "dft", "known_error": "In our tests on 74 crystals, 83 quadrupole couplings of various elements lay typically 10% from the measured ones, and within 25% four times in five, though small ones can be far off."}, "notes": ["The gradients are for atoms at rest. Vzz is the tensor's principal value of largest size. A coupling is the size of eQVzz/h, for the isotope's tabulated quadrupole moment Q (Stone, IAEA, INDC(NDS)-0833, 2021). A site's number counts its element's sites in the structure's order.", "Our tests had no ²H, and no ¹⁴N in a molecule. Where water or a CH₃, NH₃ or NH₄ group turns, a measured coupling is an average, and can be far smaller.", "The remaining notes are on the crystal's structure and ground state.", "In a crystal of molecules, the gap in r²SCAN+rVV10 was typically 35 to 45% narrower than by G₀W₀ in our tests."], "caution": "Some of these results are doubtful; see the notes after them.", "values": {"sites": {"C1": {"Vzz_1e21_V_per_m2": 2.1, "asymmetry": 0.42}, "C2": {"Vzz_1e21_V_per_m2": -3.92, "asymmetry": 0.04}, "C3": {"Vzz_1e21_V_per_m2": 2.85, "asymmetry": 0.65}, "C4": {"Vzz_1e21_V_per_m2": 4.33, "asymmetry": 0.04}, "C5": {"Vzz_1e21_V_per_m2": 4.08, "asymmetry": 0.32}, "C6": {"Vzz_1e21_V_per_m2": 4.0, "asymmetry": 0.05}, "C7": {"Vzz_1e21_V_per_m2": 4.3, "asymmetry": 0.07}, "H1": {"Vzz_1e21_V_per_m2": 2.63, "asymmetry": 0.05, "isotope": "2H", "quadrupole_coupling_size_MHz": 0.182, "highest_NQR_line_MHz": 0.139}, "H2": {"Vzz_1e21_V_per_m2": 2.5, "asymmetry": 0.03, "isotope": "2H", "quadrupole_coupling_size_MHz": 0.173, "highest_NQR_line_MHz": 0.131}, "H3": {"Vzz_1e21_V_per_m2": 3.42, "asymmetry": 0.16, "isotope": "2H", "quadrupole_coupling_size_MHz": 0.236, "highest_NQR_line_MHz": 0.187}, "H4": {"Vzz_1e21_V_per_m2": 2.72, "asymmetry": 0.11, "isotope": "2H", "quadrupole_coupling_size_MHz": 0.188, "highest_NQR_line_MHz": 0.146}, "H5": {"Vzz_1e21_V_per_m2": 2.66, "asymmetry": 0.05, "isotope": "2H", "quadrupole_coupling_size_MHz": 0.184, "highest_NQR_line_MHz": 0.14}, "H6": {"Vzz_1e21_V_per_m2": 2.68, "asymmetry": 0.08, "isotope": "2H", "quadrupole_coupling_size_MHz": 0.185, "highest_NQR_line_MHz": 0.143}, "H7": {"Vzz_1e21_V_per_m2": 2.74, "asymmetry": 0.08, "isotope": "2H", "quadrupole_coupling_size_MHz": 0.189, "highest_NQR_line_MHz": 0.146}, "H8": {"Vzz_1e21_V_per_m2": 2.52, "asymmetry": 0.1, "isotope": "2H", "quadrupole_coupling_size_MHz": 0.174, "highest_NQR_line_MHz": 0.135}, "H9": {"Vzz_1e21_V_per_m2": 2.61, "asymmetry": 0.09, "isotope": "2H", "quadrupole_coupling_size_MHz": 0.18, "highest_NQR_line_MHz": 0.14}, "H10": {"Vzz_1e21_V_per_m2": 2.71, "asymmetry": 0.1, "isotope": "2H", "quadrupole_coupling_size_MHz": 0.187, "highest_NQR_line_MHz": 0.145}, "H11": {"Vzz_1e21_V_per_m2": 2.47, "asymmetry": 0.11, "isotope": "2H", "quadrupole_coupling_size_MHz": 0.17, "highest_NQR_line_MHz": 0.132}, "H12": {"Vzz_1e21_V_per_m2": 2.66, "asymmetry": 0.1, "isotope": "2H", "quadrupole_coupling_size_MHz": 0.183, "highest_NQR_line_MHz": 0.142}, "H13": {"Vzz_1e21_V_per_m2": 2.62, "asymmetry": 0.08, "isotope": "2H", "quadrupole_coupling_size_MHz": 0.181, "highest_NQR_line_MHz": 0.14}, "H14": {"Vzz_1e21_V_per_m2": 2.74, "asymmetry": 0.07, "isotope": "2H", "quadrupole_coupling_size_MHz": 0.19, "highest_NQR_line_MHz": 0.146}, "H15": {"Vzz_1e21_V_per_m2": 2.72, "asymmetry": 0.08, "isotope": "2H", "quadrupole_coupling_size_MHz": 0.188, "highest_NQR_line_MHz": 0.145}, "O": {"Vzz_1e21_V_per_m2": -16.5, "asymmetry": 0.95, "isotope": "17O", "quadrupole_coupling_size_MHz": 10.2, "highest_NQR_line_MHz": 2.73}, "N1": {"Vzz_1e21_V_per_m2": -8.06, "asymmetry": 0.06, "isotope": "14N", "quadrupole_coupling_size_MHz": 3.98, "highest_NQR_line_MHz": 3.04}, "N2": {"Vzz_1e21_V_per_m2": 0.23, "asymmetry": 0.5, "isotope": "14N", "quadrupole_coupling_size_MHz": 0.114, "highest_NQR_line_MHz": 0.1}, "Br": {"Vzz_1e21_V_per_m2": 4.33, "asymmetry": 0.54, "Vzz_axis": "towards a neighbouring H", "isotope": "79Br", "quadrupole_coupling_size_MHz": 32.3, "highest_NQR_line_MHz": 16.9}}}, "structure": {"cell": {"a": 7.44, "b": 9.004, "c": 7.815, "beta": 106.33}, "sites": [["C", "2a", 0.0652, -0.0064, 0.2534], ["C", "2a", 0.083, 0.844, 0.1914], ["C", "2a", 0.0932, 0, 0.4573], ["C", "2a", 0.2583, 0.9382, 0.8583], ["C", "2a", 0.2917, 0.9531, 0.5514], ["C", "2a", 0.3723, 0.1679, 0.7575], ["C", "2a", 0.4332, 0.4479, 0.1946], ["H", "2a", 0.0756, 0.5344, 0.8135], ["H", "2a", 0.0671, 0.1161, 0.4856], ["H", "2a", 0.1587, 0.4462, 0.5431], ["H", "2a", 0.1181, 0.985, 0.8184], ["H", "2a", 0.1666, 0.0656, 0.2159], ["H", "2a", 0.2529, 0.8183, 0.8399], ["H", "2a", 0.2301, 0.2107, 0.7211], ["H", "2a", 0.3011, 0.8319, 0.5533], ["H", "2a", 0.3315, 0.9669, 0.9956], ["H", "2a", 0.3538, 0.4993, 0.2765], ["H", "2a", 0.3879, 0.9979, 0.4816], ["H", "2a", 0.377, 0.4813, 0.0558], ["H", "2a", 0.4352, 0.3275, 0.2081], ["H", "2a", 0.4495, 0.2125, 0.6695], ["H", "2a", 0.4437, 0.1961, 0.8953], ["O", "2a", 0.0331, 0.4043, 0.4915], ["N", "2a", 0.0949, 0.724, 0.1431], ["N", "2a", 0.3685, 0.0023, 0.7425], ["Br", "2a", 0.408, 0.5623, 0.7151]], "relaxed_in": "r²SCAN+rVV10", "starting_structure": "a measured one from the Crystallography Open Database"}, "ground_state": {"method": "r²SCAN+rVV10", "program": "dft", "energy_above_hull_meV_per_atom": 178, "magnetic_order": "none"}, "notes_on_the_results": {"notes": ["By Löwdin's projections, Br's p orbital along the axis of Vzz holds 1.86 electrons, and the two across it 1.92 each on average. These counts move charge from anions to cations, so they compare only between sites with like neighbours, and to about 0.03 electron. In our tests an imbalance of under 0.2 electron followed the gradient poorly.", "Where the asymmetry is near 1, Vzz's sign and axis say little."]}, "run_times": {"this_property": ["r²SCAN+rVV10 single point with electric field gradients (52 atoms, 80 k-points): 28 s on 16 vCPUs (AMD EPYC).", "r²SCAN+rVV10 single point (52 atoms, 80 k-points): 44 s on 16 vCPUs (AMD EPYC).", "Together these used 19 vCPU-minutes."]}}